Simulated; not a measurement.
{"formula": "Cu6ZnO8", "space_group": "Fm-3m", "property": "relaxed structure and formation energy", "method": {"name": "r²SCAN", "program": "dft", "known_error": "On oxides and halides in our tests, it missed measured formation enthalpies by 0.07 eV per atom and volumes by 1% on average. Its competing phases and elements may have used any of our builds. Put on one zero, their energies agreed within 0.13 meV per atom in nine of ten, but about one magnetic run in fifty ended in another state."}, "notes": ["A learned potential took the relaxation's first steps, and DFT finished it. No distortion of lower symmetry was looked for, except any that an order of spins or orbitals brings, so the crystal may be unstable against one.", "The hull is built from a list of measured and predicted phases of these elements, in the same method. Most of those were relaxed by a learned potential and then loosely by DFT, which in a few left the potential's cell as it was.", "In our tests the cohesive energies of 22 transition metals missed by 0.4 eV per atom on average, and a compound carries its elements' errors in proportion.", "The states at the Fermi level are averaged over about 0.1 eV.", "The formation energy is relative to fcc Cu, hcp Zn and O₂ molecules.", "Our list of phases has no other structure of this formula, so none was compared.", "Without a U, r²SCAN can turn an insulating oxide or halide with moments into a metal.", "r²SCAN can give a metal moments that are too large, or that the real one lacks, and can choose the wrong order."], "caution": "Some of these results are doubtful; see the notes after them.", "values": {"formation_energy_eV_per_atom": -0.8, "energy_above_hull_meV_per_atom": 46, "cohesive_energy_eV_per_atom": 3.97, "band_gap_eV": 0.0, "states_at_fermi_level_per_eV_per_atom": 0.2, "unenhanced_sommerfeld_coefficient_mJ_per_K2_per_mol_of_atoms": 0.47, "density_g_per_cm3": 5.22, "volume_Å3_per_atom": 12.2, "magnetic_order": "ferrimagnetic", "kind_of_order_is_decided_in_this_method": false, "net_moment_μB_per_formula_unit": 1.95, "dimensions_of_bonding": 3, "is_polar": false, "nearest_neighbours_Å": {"Cu–O": 1.88, "Zn–O": 2.21}, "neighbours": {"Cu": "4 O at 1.88 Å [CuO₄ square, angles 86 to 94°]", "Zn": "8 O at 2.21 Å [ZnO₈ cube]", "O": "3 Cu at 1.88 Å and 1 Zn at 2.21 Å"}, "shortest_distances_of_other_pairs_Å": {"Cu–Cu": 3.19, "Cu–Zn": 3.19}, "lowest_mixture_of_other_formulas": [{"formula": "CuO", "space_group": "C2/c", "share_of_atoms": 0.533, "formation_energy_eV_per_atom": -0.771, "structure_is_from": "the Materials Project"}, {"formula": "Cu2ZnO4", "space_group": "Fd-3m", "share_of_atoms": 0.467, "formation_energy_eV_per_atom": -0.931, "structure_is_from": "the Materials Project"}], "energy_above_that_mixture_meV_per_atom": 46}, "structure": {"cell": {"a": 9.012}, "sites": [["Cu", "24d", 0, 0.25, 0.25], ["Zn", "4a", 0, 0, 0], ["O", "32f", 0.1417, 0.1417, 0.1417]], "relaxed_in": "r²SCAN", "before_relaxation": {"source": "a calculated one, made by putting other elements into a structure from the Materials Project or the Crystallography Open Database and relaxing it with the learned potential PET-OMat", "space_group": "Fm-3m", "cell": {"a": 9.112}, "sites": [["Cu", "24d", 0, 0.25, 0.25], ["Zn", "4a", 0, 0, 0], ["O", "32f", 0.1415, 0.1415, 0.1415]]}}, "notes_on_the_results": {"notes": ["Through its 4 O, Cu shares edges with 2 Zn, and corners with 8 Cu (Cu–O–Cu 116°). Through its 8 O, Zn shares edges with 12 Cu.", "The magnetic order is undecided, since the lowest states are too close to rank with confidence.", "In its magnetic order, a distortion strains the crystal by up to 0.7% and shifts atoms by up to 0.03 Å, which is averaged out in the structure that is given. Before that averaging, 5/6 of Cu has 4 O at 1.88 Å and 1/6 has 4 O at 1.90 Å."]}, "run_times": {"relaxation_and_ground_state": ["r²SCAN single point, 6 runs (15 atoms): from 6 s (4×4×4 k-mesh, spin-polarised) to 25 s (8×8×8 k-mesh, spin-polarised) on 4 vCPUs (AMD EPYC), summing to 80 s.", "r²SCAN single point, 9 runs (spin-polarised): from 8 s (15 atoms, 6×6×6 k-mesh, light settings) to 22 s (15 atoms, 8×8×8 k-mesh) on 16 vCPUs (AMD EPYC), summing to 2.2 min.", "r²SCAN relaxation, 7 runs (spin-polarised): from 10 s (15 atoms, 6×6×6 k-mesh, 5 steps) to 43 s (30 atoms, 256 k-points, 2 steps) on 16 vCPUs (AMD EPYC), summing to 2.9 min.", "r²SCAN single point with band energies (15 atoms, 8×8×8 k-mesh, bands at 195 k-points, spin-polarised): 24 s on 16 vCPUs (AMD EPYC).", "Together these used 94 vCPU-minutes."]}}